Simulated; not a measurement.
{"formula": "Mg3Zr2In3", "space_group": "Pmmm", "property": "plasma frequency and Fermi velocity", "method": {"name": "r²SCAN", "program": "The DFT code and BoltzTraP2 26.3.1", "known_error": "In our tests on 28 metals, its plasma frequencies missed the measured ones by 13% in the median and were mostly too high, most of all in the magnets Fe and FeSn, at 1.7 and 2.6 times the measured."}, "notes": ["BoltzTraP2 interpolated the bands from 1386 irreducible k-points. The sums over the Fermi surface are at 300 K, without spin–orbit coupling. The plasma frequency is Drude's, unscreened. All electrons are taken to have one mean free path λ, which isn't calculated. Correlations that make electrons heavier are left out."], "values": {"plasma_frequency_eV": 4.25, "rms_fermi_velocity_1e5_m_per_s": 6.49, "resistivity_times_mean_free_path_1e-16_ohm_m2": 18.9, "lowest_plasma_frequency_eV": 4.07, "highest_plasma_frequency_eV": 4.4, "resistivity_times_mean_free_path_along_best_axis_1e-16_ohm_m2": 16.1, "resistivity_times_mean_free_path_along_worst_axis_1e-16_ohm_m2": 22.9}, "structure": {"cell": {"a": 4.416, "b": 4.465, "c": 8.687}, "sites": [["Mg", "1a", 0, 0, 0], ["Mg", "2s", 0.5, 0, 0.2465], ["Zr", "2r", 0, 0.5, 0.2544], ["In", "1c", 0, 0, 0.5], ["In", "1f", 0.5, 0.5, 0], ["In", "1h", 0.5, 0.5, 0.5]], "relaxed_in": "r²SCAN", "starting_structure": "a calculated one from the Alexandria database"}, "ground_state": {"method": "r²SCAN", "program": "dft", "energy_above_hull_meV_per_atom": 9, "magnetic_order": "none"}, "notes_on_the_results": {"notes": ["The plasma frequency is 4.40 eV along b, 4.27 along a and 4.07 along c, with a root mean square of 4.25. On their own k-mesh, these sums have 0.35 states per eV and atom at the Fermi level.", "The resistivity times λ is 16.1 × 10⁻¹⁶ Ω m² along b, 18.7 along a and 22.9 along c, with a harmonic mean of 18.9.", "The remaining notes are on the crystal's structure and ground state.", "The crystal lies 9 meV per atom above another structure of this formula, one built by analogy with a form of Zr₂Zn₃Ga₃, in space group Pmmm too but with its atoms arranged differently."]}, "run_times": {"this_property": ["r²SCAN single point with band energies (8 atoms, 280 k-points, bands at 92 k-points): 18 s on 4 vCPUs (AMD EPYC).", "r²SCAN single point with band energies, 6 runs (8 atoms, 280 k-points): from 8 s (bands at 320 k-points) to 32 s (bands at 1,386 k-points) on 16 vCPUs (AMD EPYC), summing to 90 s.", "BoltzTraP2, band interpolation and Boltzmann transport, 4 runs (8 atoms, 5 bands): from 5 s (92 irreducible k-points) to 12 s (1,386 irreducible k-points) on 4 vCPUs (Intel Xeon), summing to 29 s.", "Together these used 27 vCPU-minutes."]}}